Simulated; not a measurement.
{"material": "amorphous Mg₀.₉Hf₀.₁O₁.₁ on monolayer WSe₂", "family": "amorphous insulators on monolayer channels", "design": {"channel": "WSe2", "host": "Mg", "guest": "Hf", "share": 0.1, "nitrogen": 0}, "what": "one cell of amorphous Mg₀.₉Hf₀.₁O₁.₁", "formula": "Hf6Mg54O66", "method": "Quenched from the melt with the learned potential PET-MAD, which also gave the vibrations, and relaxed with its cell in r²SCAN (our DFT code). The gap with vibrations is from one snapshot, so its difference from the gap at rest is noisy. A gap is at Γ. It passes over one filled level for every 20 anions, and up to as many empty ones that are spread over fewer than ten atoms. The optical permittivity is from r²SCAN in VASP.", "check_against_measurements": {"summary": "This method failed its check, against 20 barriers for holes by photoemission on MoS₂ and WS₂ of one or more layers. A change of insulator was 1.31 eV off (root mean square), where 0.5 was allowed and predicting no change gives 1.28. The values were 1.0 eV off, and the worst, one each of TiO₂ and ZnO, 2.5 eV. Three changes of channel on silica were 0.95 eV off, against 0.57. Six conduction edges by internal photoemission were from 0.4 eV too low to 1.4 eV too high. These figures are from before hydrogen was tethered to the anions in the melt. The channel's gap, which the barrier for electrons subtracts, is unchecked, as are the density, the permittivity and the bonds.", "properties": {}}, "caveats": ["By our own rule, a cell is partly crystallised if its cations' strongest Bragg peak is over half a perfect crystal's. Glassy ones have 0.15 to 0.4 of it, and some lie between.", "The hybrid's gaps of these glasses can miss those of real films by about 2 eV either way. Silica's is 9.9 eV against a measured 8.9 (Afanas'ev and Stesmans, 2000)."], "quench_ps": 14.7, "partly_crystallised": false, "density_g_cm3": 4.004, "optical_permittivity_zz": 3.099, "gap_ev": {"r2scan": 3.66, "hse06": 4.635, "dielectric_dependent_pbe0": 6.056, "dielectric_dependent_pbe0_with_vibrations": 5.692}, "cations": {"Hf": {"anions_around": 6.167, "median_bond_angstrom": 2.101}, "Mg": {"anions_around": 4.926, "median_bond_angstrom": 2.052}}, "largest_force_left_ev_angstrom": 0.052, "structure_from_learned_potential": {"lattice_angstrom": [[11.27, 0.0, 0.0], [0.0, 11.27, 0.0], [0.0, 0.0, 11.27]], "sites_fractional": [["Mg", 0.9781, 0.5888, 0.0653], ["O", 0.3572, 0.8054, 0.0126], ["Mg", 0.3435, 0.4424, 0.332], ["O", 0.5613, 0.9508, 0.1094], ["Mg", 0.5795, 0.3046, 0.873], ["Mg", 0.6729, 0.3558, 0.6333], ["Mg", 0.8091, 0.7354, 0.8953], ["Mg", 0.3367, 0.9504, 0.6128], ["Mg", 0.1022, 0.5622, 0.3445], ["O", 0.7267, 0.3595, 0.2985], ["O", 0.512, 0.6948, 0.8394], ["O", 0.5212, 0.9776, 0.6001], ["Mg", 0.457, 0.2031, 0.5184], ["Hf", 0.8326, 0.8846, 0.3962], ["O", 0.1427, 0.6781, 0.4984], ["Mg", 0.2481, 0.9711, 0.3689], ["O", 0.2333, 0.8532, 0.2354], ["Mg", 0.4925, 0.8717, 0.4148], ["O", 0.2067, 0.3167, 0.8346], ["Mg", 0.0548, 0.1334, 0.1642], ["O", 0.5627, 0.6601, 0.07], ["O", 0.7252, 0.7845, 0.7537], ["O", 0.0916, 0.4477, 0.6581], ["Mg", 0.8241, 0.1562, 0.8393], ["O", 0.5635, 0.7101, 0.5794], ["O", 0.8707, 0.5803, 0.6668], ["Hf", 0.1982, 0.4982, 0.8255], ["O", 0.4689, 0.7586, 0.2669], ["O", 0.2725, 0.5784, 0.2388], ["O", 0.0109, 0.913, 0.3872], ["O", 0.8547, 0.711, 0.446], ["Mg", 0.9129, 0.3855, 0.2301], ["Mg", 0.5431, 0.5808, 0.3818], ["O", 0.1564, 0.9221, 0.895], ["O", 0.894, 0.3162, 0.8405], ["O", 0.5383, 0.2408, 0.677], ["Hf", 0.6069, 0.558, 0.9147], ["Mg", 0.165, 0.1193, 0.6414], ["O", 0.5971, 0.4528, 0.7664], ["O", 0.8311, 0.8219, 0.2234], ["O", 0.2943, 0.2587, 0.5899], ["O", 0.3228, 0.0488, 0.0504], ["Mg", 0.0194, 0.3817, 0.4998], ["O", 0.0111, 0.1262, 0.7385], ["Mg", 0.5853, 0.0896, 0.7504], ["Mg", 0.789, 0.2133, 0.3734], ["O", 0.9408, 0.4839, 0.3813], ["Mg", 0.0385, 0.0487, 0.8988], ["Mg", 0.0592, 0.8312, 0.2419], ["O", 0.4257, 0.2435, 0.9231], ["Mg", 0.3009, 0.7201, 0.3431], ["O", 0.0493, 0.4242, 0.1276], ["Mg", 0.6786, 0.0389, 0.5291], ["O", 0.0362, 0.499, 0.903], ["Mg", 0.3891, 0.6508, 0.1206], ["Mg", 0.5584, 0.2989, 0.3088], ["Mg", 0.3573, 0.2417, 0.7548], ["Mg", 0.0493, 0.2974, 0.7518], ["O", 0.3382, 0.53, 0.7027], ["O", 0.2942, 0.5543, 0.971], ["O", 0.6824, 0.6371, 0.2928], ["O", 0.614, 0.1622, 0.4156], ["O", 0.6516, 0.9121, 0.3402], ["Mg", 0.6702, 0.4873, 0.1765], ["Mg", 0.7837, 0.4478, 0.4372], ["O", 0.8347, 0.5245, 0.1442], ["O", 0.5954, 0.414, 0.0146], ["Mg", 0.8982, 0.8764, 0.0579], ["Mg", 0.8857, 0.4868, 0.8109], ["O", 0.9351, 0.2074, 0.2701], ["O", 0.294, 0.3154, 0.1301], ["O", 0.5413, 0.9496, 0.8574], ["Mg", 0.2644, 0.4376, 0.5683], ["Mg", 0.3406, 0.1683, 0.2304], ["O", 0.6577, 0.1508, 0.9092], ["Mg", 0.4587, 0.3463, 0.0931], ["Mg", 0.5316, 0.815, 0.9759], ["Mg", 0.2117, 0.4661, 0.1157], ["O", 0.3883, 0.2723, 0.372], ["O", 0.5031, 0.4576, 0.2467], ["O", 0.362, 0.8216, 0.7286], ["O", 0.9848, 0.8188, 0.6767], ["Mg", 0.2951, 0.6905, 0.5987], ["O", 0.0289, 0.6664, 0.2239], ["O", 0.0778, 0.1846, 0.0012], ["Hf", 0.7527, 0.6841, 0.5884], ["Mg", 0.2541, 0.2184, 0.9854], ["O", 0.7496, 0.8738, 0.5573], ["Mg", 0.3946, 0.9071, 0.1705], ["Mg", 0.502, 0.5421, 0.6309], ["O", 0.7733, 0.5732, 0.9034], ["O", 0.1766, 0.1225, 0.3024], ["Mg", 0.6945, 0.9848, 0.9596], ["Mg", 0.0377, 0.6284, 0.6355], ["O", 0.0344, 0.9603, 0.1224], ["O", 0.1701, 0.6711, 0.7666], ["O", 0.3108, 0.0735, 0.7409], ["O", 0.1878, 0.9903, 0.5329], ["O", 0.8195, 0.3101, 0.5416], ["O", 0.5176, 0.1953, 0.1699], ["O", 0.8443, 0.064, 0.4533], ["O", 0.3422, 0.821, 0.4811], ["Mg", 0.0045, 0.3412, 0.9852], ["Hf", 0.6502, 0.7824, 0.193], ["Hf", 0.5463, 0.827, 0.7118], ["O", 0.8652, 0.9913, 0.9053], ["Mg", 0.0842, 0.8484, 0.5334], ["O", 0.7578, 0.0833, 0.688], ["Mg", 0.1943, 0.9146, 0.0636], ["O", 0.0557, 0.2113, 0.5213], ["O", 0.1795, 0.4158, 0.4153], ["O", 0.6568, 0.5137, 0.5307], ["O", 0.3965, 0.5453, 0.4762], ["O", 0.4122, 0.0092, 0.3184], ["Mg", 0.8424, 0.921, 0.7103], ["Mg", 0.8979, 0.1611, 0.5984], ["O", 0.721, 0.822, 0.0178], ["Mg", 0.5712, 0.0576, 0.2676], ["Mg", 0.3307, 0.7055, 0.8627], ["Mg", 0.066, 0.7921, 0.8326], ["Mg", 0.3244, 0.9611, 0.8696], ["Mg", 0.0172, 0.0967, 0.3914], ["Mg", 0.8671, 0.6333, 0.2816], ["Mg", 0.2152, 0.2455, 0.4281], ["Mg", 0.4939, 0.1072, 0.019], ["O", 0.9633, 0.7432, 0.9645]]}, "structure_after_r2scan": {"lattice_angstrom": [[11.292, -0.046, -0.063], [-0.046, 11.261, 0.143], [-0.063, 0.143, 11.22]], "sites_fractional": [["Mg", 0.979, 0.5924, 0.0624], ["O", 0.3574, 0.8017, 0.0221], ["Mg", 0.344, 0.4363, 0.3249], ["O", 0.5603, 0.9462, 0.1122], ["Mg", 0.5822, 0.3045, 0.8711], ["Mg", 0.6738, 0.3629, 0.6327], ["Mg", 0.8053, 0.7357, 0.8994], ["Mg", 0.3389, 0.9573, 0.6154], ["Mg", 0.0975, 0.5277, 0.2953], ["O", 0.7253, 0.3591, 0.295], ["O", 0.5072, 0.6977, 0.8443], ["O", 0.5221, 0.9826, 0.6051], ["Mg", 0.4588, 0.2055, 0.5192], ["Hf", 0.8332, 0.8848, 0.399], ["O", 0.1469, 0.6905, 0.5068], ["Mg", 0.2515, 0.9661, 0.3729], ["O", 0.2336, 0.8473, 0.2432], ["Mg", 0.4937, 0.861, 0.4199], ["O", 0.2105, 0.3179, 0.8305], ["Mg", 0.0566, 0.1301, 0.1645], ["O", 0.5667, 0.6572, 0.0723], ["O", 0.7214, 0.7851, 0.7563], ["O", 0.0906, 0.4508, 0.6552], ["Mg", 0.8253, 0.1566, 0.8397], ["O", 0.5598, 0.7148, 0.5814], ["O", 0.8695, 0.5825, 0.6703], ["Hf", 0.2011, 0.4991, 0.8181], ["O", 0.4736, 0.7472, 0.2752], ["O", 0.2688, 0.5715, 0.232], ["O", 0.0112, 0.9147, 0.389], ["O", 0.8539, 0.7099, 0.4495], ["Mg", 0.9026, 0.3819, 0.228], ["Mg", 0.5388, 0.5845, 0.3675], ["O", 0.1559, 0.9222, 0.8967], ["O", 0.8926, 0.3185, 0.8478], ["O", 0.5414, 0.2444, 0.676], ["Hf", 0.6034, 0.5575, 0.9112], ["Mg", 0.1658, 0.1264, 0.644], ["O", 0.592, 0.4578, 0.7623], ["O", 0.8343, 0.8229, 0.2264], ["O", 0.2968, 0.2649, 0.5871], ["O", 0.3228, 0.0468, 0.0505], ["Mg", 0.0209, 0.3841, 0.4974], ["O", 0.0108, 0.1316, 0.7412], ["Mg", 0.5866, 0.0909, 0.75], ["Mg", 0.7874, 0.2131, 0.3742], ["O", 0.9389, 0.4809, 0.3741], ["Mg", 0.0387, 0.0488, 0.9034], ["Mg", 0.0599, 0.8305, 0.2481], ["O", 0.4283, 0.2439, 0.922], ["Mg", 0.2847, 0.7058, 0.3635], ["O", 0.0553, 0.4285, 0.1408], ["Mg", 0.6792, 0.0382, 0.5302], ["O", 0.0421, 0.4964, 0.9072], ["Mg", 0.3974, 0.6452, 0.133], ["Mg", 0.5582, 0.2974, 0.3041], ["Mg", 0.3606, 0.2459, 0.7525], ["Mg", 0.0466, 0.3014, 0.7603], ["O", 0.3355, 0.5375, 0.6944], ["O", 0.3001, 0.5488, 0.964], ["O", 0.6888, 0.6311, 0.2911], ["O", 0.6143, 0.1609, 0.4149], ["O", 0.6527, 0.9084, 0.3411], ["Mg", 0.6699, 0.4906, 0.1699], ["Mg", 0.7802, 0.4521, 0.4317], ["O", 0.8368, 0.5229, 0.1384], ["O", 0.5964, 0.4125, 0.0119], ["Mg", 0.9012, 0.8754, 0.0589], ["Mg", 0.8865, 0.4902, 0.8175], ["O", 0.9307, 0.2039, 0.2633], ["O", 0.2948, 0.311, 0.1253], ["O", 0.5427, 0.9496, 0.8603], ["Mg", 0.2632, 0.4449, 0.5589], ["Mg", 0.3417, 0.1627, 0.2289], ["O", 0.6594, 0.1508, 0.9092], ["Mg", 0.4586, 0.3424, 0.0858], ["Mg", 0.5305, 0.8137, 0.9804], ["Mg", 0.2191, 0.4623, 0.1007], ["O", 0.3894, 0.2679, 0.3683], ["O", 0.5006, 0.4578, 0.2373], ["O", 0.3587, 0.8287, 0.7374], ["O", 0.982, 0.8259, 0.6765], ["Mg", 0.2849, 0.7054, 0.6197], ["O", 0.0286, 0.6687, 0.2168], ["O", 0.0785, 0.1883, 0.0012], ["Hf", 0.7491, 0.6843, 0.5901], ["Mg", 0.2562, 0.2151, 0.9818], ["O", 0.7485, 0.8734, 0.5578], ["Mg", 0.3954, 0.898, 0.1781], ["Mg", 0.4967, 0.5453, 0.6191], ["O", 0.7693, 0.5734, 0.9025], ["O", 0.1772, 0.1201, 0.3019], ["Mg", 0.6951, 0.9854, 0.9618], ["Mg", 0.0334, 0.6303, 0.6276], ["O", 0.0383, 0.9588, 0.122], ["O", 0.1689, 0.6748, 0.7691], ["O", 0.3127, 0.0785, 0.7427], ["O", 0.1897, 0.9982, 0.5352], ["O", 0.8177, 0.3129, 0.5412], ["O", 0.5184, 0.1925, 0.1682], ["O", 0.8456, 0.0644, 0.4555], ["O", 0.3418, 0.824, 0.4884], ["Mg", 0.0036, 0.3437, 0.9957], ["Hf", 0.655, 0.7823, 0.1952], ["Hf", 0.5446, 0.8283, 0.7155], ["O", 0.8659, 0.9929, 0.9096], ["Mg", 0.0854, 0.8563, 0.5384], ["O", 0.7584, 0.083, 0.6888], ["Mg", 0.1968, 0.91, 0.0669], ["O", 0.0547, 0.2128, 0.5177], ["O", 0.1781, 0.4131, 0.4079], ["O", 0.6568, 0.5177, 0.5286], ["O", 0.3978, 0.5392, 0.4638], ["O", 0.4137, 0.0039, 0.319], ["Mg", 0.8396, 0.9217, 0.7109], ["Mg", 0.8982, 0.1636, 0.598], ["O", 0.7226, 0.8226, 0.0213], ["Mg", 0.5709, 0.0545, 0.27], ["Mg", 0.3285, 0.7081, 0.8739], ["Mg", 0.0641, 0.7944, 0.831], ["Mg", 0.3231, 0.9616, 0.8697], ["Mg", 0.0174, 0.0971, 0.3921], ["Mg", 0.871, 0.6336, 0.2815], ["Mg", 0.2157, 0.2434, 0.4262], ["Mg", 0.4942, 0.1041, 0.0191], ["O", 0.962, 0.7438, 0.9622]]}, "run_times": ["r²SCAN and HSE06 on the channel in our DFT code, 2 runs (3 to 12 atoms): 24 to 45 s each on 16 vCPUs (AMD EPYC, Intel Xeon).", "melt, quench and vibrations of the glass with PET-MAD, 6 runs (126 atoms): 3,063 to 3,180 s each on 4 vCPUs (AMD EPYC).", "r²SCAN relaxation of the glass in our DFT code, 6 runs (126 atoms): 109 to 370 s each on 16 vCPUs (AMD EPYC, Intel Xeon).", "levels of the glass in our DFT code, once with HSE06 and twice with dielectric-dependent PBE0, 6 runs (126 atoms): 371 to 721 s each on 16 vCPUs (AMD EPYC).", "melt and quench of the film with PET-MAD, 16 runs (161 atoms): 1,849 to 4,138 s each on 4 vCPUs (AMD EPYC, Intel Xeon).", "relaxation of the sheet on the film with PET-MAD and D3, 16 runs (197 atoms): 452 to 980 s each on 4 vCPUs (AMD EPYC).", "r²SCAN+rVV10 relaxation of the stack in our DFT code, 16 runs (197 atoms): 108 to 332 s each on 16 vCPUs (AMD EPYC, Intel Xeon)."]}